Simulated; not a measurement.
{"formula": "Rb2PaI6", "space_group": "Fm-3m", "property": "effective masses", "method": {"name": "r²SCAN+rVV10 without spin–orbit coupling or phonons, as the bare bands' conductivity masses, averaged over each edge's carriers at 300 K", "program": "The DFT code and BoltzTraP2 26.3.1"}, "notes": ["The distance to the next band is the least at one k-point, among the states within 0.1 eV of the edge.", "The masses are averaged over magnetic domains.", "The moments are held in their order, which a real crystal may have lost at 300 K. Another order, even of nearly the same energy, can halve or double a heavy mass.", "Values are capped at 50 mₑ. A heavier mass is only rough, and the interpolation's noise can make it far too light.", "In reality an actinide's 5f bands are much changed by spin–orbit coupling and by correlation, which are left out, so the figures for any edge that is made of them are only a rough guide.", "The remaining notes are on the crystal's structure and ground state.", "Few compounds of Pa have been made, so a missing competing phase is likelier than usual.", "A partly filled 5f shell has several states in r²SCAN, and a calculation can end in one that is up to 0.1 eV per atom above the lowest, with another gap and another ranking of the magnetic orders.", "r²SCAN puts the filled 5f levels of protactinium too high and the empty ones too low, so the real gap may be much wider than r²SCAN's, as it was by 1.5 to 2 eV in our tests of three dioxides.", "With spin–orbit coupling a gap in r²SCAN+rVV10 is usually too narrow, so it needn't be nearer the real one than the gap without.", "r²SCAN+rVV10 can choose the wrong magnetic order, or give one to a crystal that really has none."], "caution": "Some of these results are doubtful; see the notes after them.", "structure": {"cell": {"a": 11.785}, "sites": [["Rb", "8c", 0.25, 0.25, 0.25], ["Pa", "4a", 0, 0, 0], ["I", "24e", 0.2558, 0, 0]], "relaxed_in": "r²SCAN+rVV10", "starting_structure": "a calculated one from the Alexandria database"}, "values": {"electron_mass_mₑ": 7.7, "electron_density_of_states_mass_mₑ": 11, "effective_density_of_conduction_states_at_300_K_per_cm3": 8.5e+20, "distance_to_the_next_conduction_band_of_its_spin_eV": 0.0, "hole_mass_mₑ": "over 50", "hole_density_of_states_mass_mₑ": 20, "effective_density_of_valence_states_at_300_K_per_cm3": 2.2e+21, "distance_to_the_next_valence_band_of_its_spin_eV": 1.42}, "ground_state": {"method": "r²SCAN+rVV10", "program": "dft", "energy_above_hull_meV_per_atom": 24, "magnetic_order": "antiferromagnetic"}, "notes_on_the_results": {"notes": ["Holes: 5300 mₑ in all directions. Their density-of-states mass, with all bands and valleys, is 19.9 mₑ. At the edge's own wavevector, the next band of its spin lies 1.81 eV lower. Among the states within 0.1 eV of the edge, that vertical distance falls to about 1.42 eV.", "The gap of these bands, 1.14 eV, is well under HSE06's, 3.21, so their edges may be other states than the real ones, or have other shapes.", "The magnetic cell is twice as large as the crystal's primitive cell. That folds the bands, so the next band can be the same one, brought from another wavevector.", "The remaining notes are on the crystal's structure and ground state.", "The crystal lies 24 meV per atom above another structure of this formula, one built by analogy with a form of K₂PaI₆, in space group P2_1/c.", "The ground state's moments on protactinium are the spins alone, without the orbital moments that spin–orbit coupling brings. The real moments on protactinium, and their order, may be quite different, or they may vanish.", "The spins lie 8.3 Å or more apart and hardly couple, so they would be paramagnetic at all but the lowest temperatures.", "The ground state's band edges weren't searched for again with spin–orbit coupling, so its gap with that may be too wide."], "on_the_method": {"known_error": "We have no test on magnets or on bands as narrow as its electrons' and holes', whose masses depend strongly on the functional, and whose real carriers often hop as small polarons."}}, "run_times": {"this_property": ["r²SCAN+rVV10 single point with band energies, 6 runs (18 atoms, 64 k-points, spin-polarised): from 26 s (bands at 2 k-points) to 3.7 min (bands at 320 k-points) on 16 vCPUs (Intel Xeon), summing to 11 min.", "BoltzTraP2, band interpolation and Boltzmann transport (18 atoms, 12 bands, 229 irreducible k-points): 4 s on 4 vCPUs (AMD EPYC).", "Together these used 3.1 vCPU-hours."]}}